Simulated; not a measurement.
{"formula": "Ca2PaN3", "space_group": "Immm", "property": "spin–orbit splittings at the band edges", "method": {"name": "r²SCAN with spin–orbit coupling", "program": "dft", "known_error": "In our tests on 11 semiconductors with no atom heavier than tellurium, r²SCAN's split-off energies were typically 5% under the measured ones (in Carrier and Wei, arXiv:cond-mat/0403409), while its gaps are usually too narrow, and its spin splittings have had only one test against measurement (Sakano et al., arXiv:1205.3005)."}, "notes": ["The bands, and so the gap, were made self-consistent with spin–orbit coupling, with no atom moved.", "The crystal has an inversion, which with time reversal keeps every level twofold, so no band's spins are split.", "Coordinates of k are in the reciprocal axes of the conventional cell.", "The remaining notes are on the crystal's structure and ground state.", "Few compounds of Pa have been made, so a missing competing phase is likelier than usual.", "The gap in r²SCAN is typically 20 to 30% too narrow, by our tests.", "With spin–orbit coupling a gap in r²SCAN is usually too narrow, so it needn't be nearer the real one than the gap without."], "structure": {"cell": {"a": 3.553, "b": 4.854, "c": 10.566}, "sites": [["Ca", "4i", 0, 0, 0.3335], ["Pa", "2a", 0, 0, 0], ["N", "2d", 0.5, 0, 0.5], ["N", "4j", 0.5, 0, 0.1396]], "relaxed_in": "r²SCAN", "starting_structure": "a calculated one from the Open Quantum Materials Database"}, "values": {"r²SCAN_gap_without_the_coupling_eV": 1.69, "r²SCAN_gap_with_the_coupling_eV": 1.49, "valence_top_at": "zone-boundary point k = (0, 0, 1)", "conduction_bottom_at": "zone-boundary point k = (0.5, 0, 0.5)", "valence_spin_splitting_meV": 0, "valence_spin_splitting_coefficient_α_eV_Å": 0, "conduction_spin_splitting_meV": 0, "conduction_spin_splitting_coefficient_α_eV_Å": 0}, "ground_state": {"method": "r²SCAN", "program": "dft", "energy_above_hull_meV_per_atom": 20, "magnetic_order": "none"}, "notes_on_the_results": {"notes": ["Without the coupling, neither edge is a threefold level that lies clear of the other bands, so no split-off energy is given.", "The remaining notes are on the crystal's structure and ground state.", "The crystal lies 20 meV per atom above another structure of this formula, one built by analogy with a form of Sr₂PaN₃, in space group Fddd."]}, "run_times": {"this_property": ["r²SCAN+SOC single point with band energies (6 atoms, 120 k-points, with a search for the band edges over many further k-points): 13 s on 16 vCPUs (Intel Xeon)."]}}